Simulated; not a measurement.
{"formula": "CsGdFeO3", "space_group": "P2_1/m", "property": "band gap", "method": {"name": "HSE06, without phonons or spin–orbit coupling", "program": "dft", "known_error": "In our tests on 44 magnetic insulators of 3d metals, HSE06 missed the measured gap, mostly an edge of absorption, by 0.7 eV on average, and was usually too wide."}, "notes": ["Whether the gap is direct is judged in the zone of the magnetic cell, which is twice as large as the crystal's primitive cell and folds its bands.", "Excitations within a partly filled d shell can absorb light far below this gap.", "HSE06 with spin–orbit coupling isn't set up here for magnets.", "The remaining notes are on the crystal's structure and ground state.", "r²SCAN+U can choose the wrong magnetic order, or give one to a crystal that really has none.", "With a U, an order of the d orbitals can distort a crystal far more than it really does."], "caution": "The crystal's structure or ground state is in some doubt; see the notes after the results.", "values": {"band_gap_eV": 2.59, "gap_type": "direct", "least_direct_gap_eV": 2.59, "band_gap_with_spin_orbit_eV": null, "sizes_of_the_largest_moments_within_atomic_spheres_μB": {"Gd": 6.87, "Fe": 3.23}}, "structure": {"cell": {"a": 3.614, "b": 9.332, "c": 6.95, "beta": 104.91}, "sites": [["Cs", "2e", 0.2598, 0.25, 0.5253], ["Gd", "2a", 0, 0, 0], ["Fe", "2e", 0.5353, 0.25, 0.0627], ["O", "2e", 0.949, 0.25, 0.9158], ["O", "4f", 0.4036, 0.5643, 0.7996]], "relaxed_in": "r²SCAN+U (U = 2.5 eV on Fe)", "starting_structure": "a calculated one from the Open Quantum Materials Database"}, "ground_state": {"method": "r²SCAN+U", "program": "dft", "energy_above_hull_meV_per_atom": 163, "band_gap_eV": 2.06, "magnetic_order": "antiferromagnetic", "kind_of_order_is_decided_in_this_method": false}, "notes_on_the_results": {"notes": ["The remaining notes are on the crystal's structure and ground state.", "The crystal's structure is within 0.1 Å of space group Cmcm.", "The crystal's relaxation began in space group Cmcm with 12 atoms in the primitive cell, and didn't keep that symmetry.", "Started from a learned potential's guess instead, DFT relaxes the crystal into another form, with space group Cmcm and 19.03 Å³ per atom, which is 55 meV per atom lower, and which the energy above the hull doesn't count.", "In rougher runs, whose k-points may differ, another magnetic order lies only 2.8 meV per Gd or Fe atom above the one that is given, and has a gap in r²SCAN+U that is about 0.9 eV narrower."]}, "run_times": {"this_property": ["HSE06 single point with band energies (24 atoms, 20 k-points, bands at 7 k-points, spin-polarised): 1.9 min on 16 vCPUs (Intel Xeon)."]}}